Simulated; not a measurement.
{"formula": "NiTa0.5Sb1.5O6", "space_group": "P4_2/mnm", "property": "random alloy", "of": {"alloy": "Ni(Ta1-xSbx)2O6", "x": 0.75}, "method": {"name": "r²SCAN+U (U = 2.4 eV on Ni) on a special quasirandom cell of 72 atoms, at 0 K and without the entropy of mixing; the gap is HSE06's without spin–orbit coupling, from that cell's highest filled level to its lowest empty one", "program": "The DFT code, and icet 4.0 for the arrangement", "known_error": "In our tests on 44 magnetic insulators of 3d metals, HSE06 missed the measured gap, mostly an edge of absorption, by 0.7 eV on average, and was usually too wide."}, "notes": ["The gap is that of one small arrangement, whose outermost levels may lie on a few atoms, so it can differ in a larger cell.", "In our tests two codes' mixing energies differed by up to 1.3 meV per atom, which here would be 0.03 eV in the interaction parameter.", "r²SCAN+U can choose the wrong magnetic order for an end member, or give one to a crystal that really has none.", "Spin–orbit coupling is left out, which may narrow the gap.", "The cell holds only 4 Ta atoms, so it is a rough stand-in for a random alloy.", "The distances are means over each shared site's 6 nearest atoms.", "Our list of phases has no other structure of this formula, so none was compared."], "structure": {"cell": {"a": 4.683, "c": 9.222}, "sites": [["Ni", "2a", 0, 0, 0], [{"Ta": 0.25, "Sb": 0.75}, "4e", 0, 0, 0.3314], ["O", "4f", 0.3104, 0.3104, 0], ["O", "8j", 0.3006, 0.3006, 0.327]], "relaxed_in": "r²SCAN+U", "starting_structure": "one between the relaxed NiTa2O6 and NiSb2O6, both begun in the structure of NiTa2O6, which is a measured one from the Crystallography Open Database"}, "values": {"band_gap_eV": 3.6, "mixing_energy_meV_per_atom": 5.1, "interaction_parameter_eV_per_shared_site": 0.122, "formation_energy_eV_per_atom": -1.908, "net_spin_moment_μB_per_atom": 0.0, "mean_sizes_of_spin_moments_in_atomic_spheres_μB": {"Ni": 1.71}, "density_g_per_cm3": 7.02, "volume_Å3_per_atom": 11.24, "volume_above_vegards_law_percent": 0.2, "mean_nearest_neighbour_distances_Å": {"Ta–O": 1.99, "Sb–O": 1.99}}, "ground_state": {"method": "r²SCAN+U", "program": "dft", "energy_above_hull_meV_per_atom": 5}, "notes_on_the_results": {"notes": ["The cell's spins were started in the antiferromagnetic order that was found for NiSb2O6. No other start was tried, so a lower state may exist, and a real alloy's spins may be disordered. The mixing energy is taken from each end member's own lowest state, which for NiTa2O6 is antiferromagnetic.", "The structure is the supercell's average, in NiTa2O6's symmetry, and the atoms lie up to 0.06 Å from its sites. A learned potential took the relaxation's first steps, and DFT finished it.", "The formation energy is relative to Ni's fitted energy, rhombohedral Sb, bcc Ta and O₂'s fitted energy."]}, "run_times": {"this_property": ["r²SCAN+U single point, 19 runs: from 7 s (18 atoms, 75 k-points, light settings) to 1.9 min (18 atoms, 192 k-points, spin-polarised) on 4 vCPUs, summing to 7.8 min.", "r²SCAN+U single point, 10 runs (spin-polarised): from 9 s (36 atoms, 32 k-points, light settings) to 5.0 min (72 atoms, 4×4×4 k-mesh) on 16 vCPUs (AMD EPYC), summing to 8.1 min.", "r²SCAN+U single point (36 atoms, 96 k-points, spin-polarised): 4 s on one H100 GPU.", "r²SCAN+U relaxation, 2 runs (18 atoms, spin-polarised): 14 s (36 k-points, 2 steps) and 24 s (75 k-points, 5 steps) on 4 vCPUs.", "r²SCAN+U relaxation, 5 runs (spin-polarised): from 11 s (18 atoms, 75 k-points, 6 steps) to 4.0 min (72 atoms, 3×3×3 k-mesh, 5 steps) on 16 vCPUs (AMD EPYC), summing to 5.5 min.", "r²SCAN+U single point with band energies, 2 runs (36 atoms, 96 k-points, spin-polarised): 5 s (bands at 15 k-points) and 6 s (bands at 54 k-points) on one H100 GPU.", "r²SCAN+U single point with band energies, 5 runs (spin-polarised): from 29 s (36 atoms, 24 k-points, bands at 13 k-points) to 7.8 min (72 atoms, 4×4×4 k-mesh, bands at 68 k-points) on 16 vCPUs (AMD EPYC), summing to 16 min.", "r²SCAN+U+SOC single point with band energies (36 atoms, 24 k-points, bands at 13 k-points): 19 s on one H100 GPU.", "The learned potential PET-OMat, first guess at the structure, which DFT may not use (18 atoms): 8 s on 4 vCPUs (AMD EPYC).", "The learned potential PET-OMat, relaxations of the shaken end members, with the choice of their supercell (72 atoms): 32 s on 4 vCPUs (Intel Xeon).", "icet and the learned potential PET-OMat, search for a special quasirandom structure, and its relaxation to start DFT from (72 atoms): 26 s on 4 vCPUs (Intel Xeon).", "HSE06 single point (72 atoms, 8 k-points, spin-polarised): 2.4 min on 32 vCPUs (AMD EPYC).", "Together these used 9.7 vCPU-hours and 34 s of an H100.", "Of these, the runs added for a random alloy's supercell (methods run: r²SCAN+U, a learned potential, HSE06) used 9.6 vCPU-hours and 15 s of an H100.", "A calculation may also rest on runs that weren't added for it.", "Its runs, timed or not, include those on its pure end members."]}}